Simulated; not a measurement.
{"property": "binding of a point defect to a dislocation", "host": "Ge", "host_structure": "diamond-cubic", "dislocation": "90° Shockley partial", "burgers_vector": "1/6⟨112⟩, 2.32 Å long", "line": "⟨110⟩", "glide_plane": "{111}", "form": "glide set, with the single-period reconstruction, which in r²SCAN lies 0.05 eV/Å above the lowest form found", "defect": "Zn in place of Ge", "series": ["Substitutes for Ge, and its vacancy, at the 90° Shockley partial (single period) in Ge, by defect", "Zn in place of Ge at the dislocations of Ge, by dislocation", "Substitutional Zn at the 90° Shockley partial (single period) in diamond-cubic elements, by host"], "definition": "The defect's energy in the perfect crystal less that at its best place found at the core, each over the same cell without it, so that a positive value means attraction. The defect is defined by the atoms added and removed, and may take any shape. The main value has the Fermi level at the middle of each method's own gap, and on each side the charge that HSE06 makes stable there, among those found. The cores' own bands keep their filling.", "cell": "A periodic cell of 576 atoms, 16.1 Å long along the line, has two straight dislocations of opposite sign, joined by a ribbon of intrinsic stacking fault. Each lies 20 Å from the nearest other, and the cell was strained to cancel its mean stress, except along the line. One dislocation takes the defect.", "method": "Plane-wave PAW DFT in our DFT code, at 0 K, with no vibrations or spin–orbit coupling. Every run has a cutoff of 330 eV (the middle of its fade, and below the program's default for many elements), with our DFT code's larger frozen core for Ge, and Gaussian smearing of 0.01 eV. r²SCAN relaxed the structures, at its own lattice. The values in HSE06 and a dielectric-dependent r²SCAN hybrid (5.6% exact exchange, which is 1/ε∞ in r²SCAN) are single points on those. Each supercell's energy follows our DFT code's search for lower electronic states, magnetic ones included. The reference is a perfect supercell of 576 atoms with the same length along the line. Forces are under 0.02 eV/Å, at the k-point (¼, ¼, ¼). Charged cells have Kumagai and Oba's correction, with r²SCAN's static permittivity (a mean of 17.7), and the two cells are aligned by the potential at the atoms farthest from the cores. A charge counts only where our own test finds its carriers bound to the defect, and not spread through the cell or along a core. A carrier that only a hybrid's own relaxation would trap is missed.", "search": "At the core the learned potential PET-MAD made 66 relaxations, from unlike sites and from random leaps. At each charge of the main search another learned potential relaxed 46 starts. DFT relaxed 20 structures: the lowest of those and some sites picked for their strain or bonding, and at other charges its own lowest and some with a bond opened. The perfect crystal was searched likewise, with 4 in DFT.", "known_errors": "This kind of calculation missed its small check against measurements. In Si, r²SCAN binds neutral O 44% and neutral B 90% more strongly than measured, and neutral Au 53% more weakly, though measurements average over sites. A weaker check of sites, mostly against images of nitride alloys, passed with 9 of 10: in eight cases in GaN, AlN and diamond (four from one experiment) r²SCAN puts the solute on the observed side of the core, as its size alone would, and in GaN it picks the dislocation that gathers more Al, but not the one that gathers more Mg. Binding energies in other hosts, and the charge levels, are unchecked. In 15 repeats, a cell with 1.8 times the atoms changed r²SCAN's binding by 0.025 eV (3%) on average, and by up to 0.08 eV (20%) for a charged dopant in GaAs. In 5, a longer line changed it by 0.016 eV (1%) on average. In 29 random cases, two searches from different seeds, one twice as wide and neither with exchanges of atoms, gave main values within 0.05 eV in 25. For a vacancy and an interstitial in SiC they differed by 0.6 and 0.7 eV (19 and 66%). In 6 cases the energy at some charge differed by over 0.1 eV, so the other charges and the levels are less sure. On 67 bindings in 14 semiconductors, r²SCAN in VASP differed by 0.024 eV (2%) on average, and at most by 0.18 eV (43%), for Cu in InP. That leaves out five in which VASP ended in another spin state, and those in which it gave no value. In 58 tests of r²SCAN, PBEsol and RPBE on small cells, these settings gave forces within 0.5% of those at 600 eV with the default cores.", "doubts": ["Some of these results are doubtful; see the notes after them."], "charge": {"at_the_core": -2, "in_the_perfect_crystal": -2}, "binding_energy_eV": {"r²SCAN": 0.46, "HSE06": 0.52, "dielectric-dependent r²SCAN hybrid": 0.48}, "agreement": "All find attraction. They span 0.06 eV, or 12% of their mean size.", "by_charge": {"+2": {"r²SCAN at the core": "leaves holes in a band", "r²SCAN in the perfect crystal": "not calculated"}, "0": {"r²SCAN at the core": "4 Ge at 2.38–2.71 Å, 0.0 μB", "r²SCAN in the perfect crystal": "leaves holes in a band"}, "−1": {"r²SCAN at the core": "4 Ge at 2.39–2.63 Å, 1.0 μB", "r²SCAN in the perfect crystal": "leaves holes in a band"}, "−2": {"r²SCAN at the core": "4 Ge at 2.41–2.47 Å, 0.0 μB", "r²SCAN in the perfect crystal": "4 Ge at 2.38 Å, 0.0 μB", "binding_eV": {"r²SCAN": 0.46, "HSE06": 0.52}}}, "charge_levels": {"about": "Transitions between the charges that count, in eV above the perfect crystal's valence edge, so with no shallow, hydrogen-like ones. HSE06 has only the charges that r²SCAN makes stable, or nearly so, in or near its gap, at the core or in the crystal. The core's are given only within the window in which the clean core stays neutral, as judged by the clean array's bands and by opening a bond to trap two carriers.", "r²SCAN": {"crystal's_gap": 0.34, "in_the_perfect_crystal": "none found", "window": [0.02, 0.25], "at_the_core": {"0/−1": 0.11, "−1/−2": 0.12}, "binding_eV_with_the_Fermi_level_at_the_window's_ends": [0.65, 0.46]}, "HSE06": {"crystal's_gap": 0.77, "in_the_perfect_crystal": "none found", "window": [0.04, 0.61], "at_the_core": {"0/−2": 0.29}, "binding_eV_with_the_Fermi_level_at_the_window's_ends": [1.03, 0.52]}}, "structures_in_r²SCAN": {"about": "Of the main states. Atoms are given in Å from the guest, with z along the line, and at the core y normal to {111}. The crystal's nearest neighbours are 2.46 Å apart. A Löwdin charge depends on its basis, and suits only a comparison of the two places.", "clean_core": {"period_ang": 4.02, "in_8.03_ang_of_line": {"rings_of_3_4_5_or_7_atoms": {"5": 2, "7": 6}, "atoms_without_their_four_usual_neighbours": {}}, "shortest_and_longest_bonds_ang": {"Ge–Ge": [2.4, 2.56]}, "least_and_greatest_bond_angle_deg": [96, 134]}, "at_the_core": {"ang_from_the_core's_middle": 3.5, "side": "away from the extra half-plane (stretched)", "clean_site's_Voronoi_volume_percent_over_the_crystal's": 7.0, "clean_site's_neighbours": {"Ge": 4}, "electron's_potential_energy_at_the_clean_site_over_the_far_atoms'_eV": -0.15, "nearest_atoms": "4 Ge at 2.41–2.47 Å", "ang_off_its_site": 0.05, "host_atoms_that_moved_over_0.3_bonds": 0, "Lowdin_charge_e": 1.25, "moment_added_to_the_cell_muB": 0.0, "charge_correction_eV": 0.16, "atoms": ["Zn 0.00 0.00 0.00", "Ge 1.30 -0.69 -1.91", "Ge 1.30 -0.74 1.95", "Ge 0.01 2.46 -0.04", "Ge -2.35 -0.73 -0.23", "Ge 1.75 -3.13 -1.64", "Ge 0.08 0.00 3.96", "Ge -3.58 0.11 1.76", "Ge 0.07 0.00 -4.01", "Ge -1.13 3.43 1.92", "Ge -1.13 3.42 -2.02", "Ge 2.30 3.45 -0.04", "Ge 3.62 0.15 -2.02", "Ge 3.62 0.15 2.04", "Ge 0.69 -4.12 0.45", "Ge -3.59 0.11 -2.18", "Ge -2.81 -3.15 -0.53", "Ge 1.74 -3.14 2.41"]}, "in_the_perfect_crystal": {"nearest_atoms": "4 Ge at 2.38 Å", "ang_off_its_site": 0.0, "host_atoms_that_moved_over_0.3_bonds": 0, "Lowdin_charge_e": 1.28, "moment_added_to_the_cell_muB": 0.0, "charge_correction_eV": 0.17, "atoms": ["Zn 0.00 0.00 0.00", "Ge 1.13 -0.80 1.94", "Ge 1.13 -0.80 -1.94", "Ge 0.00 2.38 0.00", "Ge -2.25 -0.80 0.00", "Ge 0.04 -0.03 3.99", "Ge 0.04 -0.02 -3.99", "Ge 2.28 3.29 0.00", "Ge -1.14 3.29 1.97", "Ge -3.48 -0.02 -1.97", "Ge -3.48 -0.02 1.97", "Ge -2.34 -3.24 0.00", "Ge -1.14 3.29 -1.97", "Ge 3.45 -0.03 2.03", "Ge 1.17 -3.24 2.03", "Ge 3.45 -0.03 -2.03", "Ge 1.17 -3.24 -2.03"]}}, "notes_on_the_results": {"doubts": ["With the guest replaced by Ge again, the dislocation relaxed up to 0.39 eV below the clean cell in r²SCAN. In every method such a fall is taken off the binding of each state whose core has changed in that way, which the main one's hasn't. A state that is only about halfway there is unsure by the whole fall, and a level includes any difference between its two charges' falls.", "Our DFT code warned of gap_may_close in HSE06 and the dielectric-dependent r²SCAN hybrid."]}, "run_times": ["r²SCAN relaxation of the host alone in the dipole's cell, with a search for lower electronic states, in our DFT code (576 atoms): 386 s on 32 vCPUs (AMD EPYC).", "a search of a defect's sites and shapes, with the learned potential PET-MAD, 2 runs (576 atoms): 197 to 290 s each on 16 vCPUs (AMD EPYC).", "r²SCAN relaxation of the defect in the dipole's cell, with a search for lower electronic states, in our DFT code, 20 runs (576 atoms): 29 to 67 s each on one H100.", "relaxations with a learned potential, and not DFT, 8 runs (576 atoms): 4 to 14 s each on one shared H100.", "r²SCAN relaxation of the host after the guest has left, in the dipole's cell, with a search for lower electronic states, in our DFT code, 3 runs (576 atoms): 27 to 28 s each on one H100.", "HSE06 single point of the defect in the dipole's cell, with a search for lower electronic states, in our DFT code, 3 runs (576 atoms): 53 to 55 s each on one H100.", "HSE06 single point of the host alone in the dipole's cell, with a search for lower electronic states, in our DFT code (576 atoms): 48 s on one H200.", "r²SCAN relaxation of carriers that the clean core traps, in the dipole's cell, with a search for lower electronic states, in our DFT code, 2 runs (576 atoms): 402 to 1,248 s each on 32 vCPUs (AMD EPYC).", "dielectric-dependent r²SCAN hybrid single point of the defect in the dipole's cell, with a search for lower electronic states, in our DFT code (576 atoms): 67 s on one H100.", "dielectric-dependent r²SCAN hybrid single point of the host alone in the dipole's cell, with a search for lower electronic states, in our DFT code (576 atoms): 57 s on one H200.", "r²SCAN relaxation of the host alone in the perfect supercell, with a search for lower electronic states, in our DFT code (576 atoms): 359 s on 32 vCPUs (AMD EPYC).", "r²SCAN relaxation of the defect in the perfect supercell, with a search for lower electronic states, in our DFT code, 4 runs (576 atoms): 476 to 1,171 s each on 32 vCPUs (AMD EPYC).", "HSE06 single point of the defect in the perfect supercell, with a search for lower electronic states, in our DFT code (576 atoms): 49 s on one H100.", "HSE06 single point of the host alone in the perfect supercell, with a search for lower electronic states, in our DFT code (576 atoms): 46 s on one H200.", "dielectric-dependent r²SCAN hybrid single point of the defect in the perfect supercell, with a search for lower electronic states, in our DFT code (576 atoms): 64 s on one H100.", "dielectric-dependent r²SCAN hybrid single point of the host alone in the perfect supercell, with a search for lower electronic states, in our DFT code (576 atoms): 62 s on one H200."]}